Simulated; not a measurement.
{"formula": "Mg3Pd4Ga7", "space_group": "C2/m", "property": "Bader charges", "method": {"name": "r²SCAN, with Bader's analysis of the density", "program": "our DFT code", "known_error": "In our tests on over 100 crystals, our DFT code's and VASP's mean charges of an element differed by 0.01 e in the median, and by about 0.3 e at most, in perchlorates, where our DFT code's match a calculation with all the electrons."}, "notes": ["Sites are numbered by element in the order of the structure's list, and are given only where an element's atoms differ by 0.05 e or more.", "A Bader charge is not an oxidation state: in a salt it's usually smaller, and in an alloy it also counts how the atoms share the space.", "Our own script averages the atoms' charges, and gives any maximum of the density on a bond between two like atoms of a non-metal or metalloid to those atoms.", "Electrons between the atoms, as in an electride, count as an atom's unless the density has a maximum there."], "caution": "The crystal's structure or ground state is in some doubt; see the notes after the results.", "structure": {"cell": {"a": 12.873, "b": 4.376, "c": 10.089, "beta": 122.6}, "sites": [["Mg", "2a", 0, 0, 0], ["Mg", "4i", 0.3554, 0, 0.2929], ["Pd", "4i", 0.0795, 0, 0.8093], ["Pd", "4i", 0.2374, 0, 0.6718], ["Ga", "2c", 0, 0, 0.5], ["Ga", "4i", 0.1726, 0, 0.385], ["Ga", "4i", 0.3151, 0, 0.9666], ["Ga", "4i", 0.4627, 0, 0.7931]], "relaxed_in": "r²SCAN", "starting_structure": "a calculated one from the Alexandria database"}, "values": {"mean_charges_e": {"Mg": 1.57, "Pd": -1.22, "Ga": 0.03}, "charges_of_unlike_sites_e": {"Pd1": -1.26, "Pd2": -1.19, "Ga1": -0.23, "Ga2": 0.3, "Ga3": -0.02, "Ga4": -0.08}, "mean_basin_volumes_Å3": {"Mg": 6.5, "Pd": 22.6, "Ga": 18.5}}, "ground_state": {"method": "r²SCAN", "program": "our DFT code", "energy_above_hull_meV_per_atom": 55, "magnetic_order": "none"}, "notes_on_the_results": {"notes": ["The remaining notes are on the crystal's structure and ground state.", "The crystal's relaxation moved far from the starting structure."]}, "run_times": {"this_property": ["Our DFT code, r²SCAN single point with Bader charges (14 atoms, 400 k-points): 16 s on 16 vCPUs (AMD EPYC)."]}}